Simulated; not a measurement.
{"formula": "NbRh3", "space_group": "Pm-3m", "property": "relaxed structure and ground state", "method": {"name": "HSEsol", "program": "dft", "in_general": "The crystal is relaxed with density functional theory in a plane-wave PAW code, using HSEsol, a hybrid of PBEsol with a quarter of exact exchange at short range, with spin. DFT starts from a learned potential's guess (PET-MAD or PET-OMat) where that lies near the starting structure, and from the starting structure too where the guess goes far. A few collinear magnetic orders are tried wherever a moment survives, and the relaxation keeps the starting symmetry unless such an order lowers it. All this is at 0 K, for perfectly ordered crystals, without zero-point energy, spin–orbit coupling, a Hubbard U or long-range dispersion forces. Here r²SCAN relaxes each crystal first and searches its magnetic orders. HSEsol then relaxes it again on a coarser k-mesh, and its energy is corrected to the usual mesh by the change that r²SCAN shows between the two. In HSE06, where we tested it, that leaves an error of about 2 meV per atom in an insulator, and up to 20 in a metal. Where both functionals give a crystal no moments and a gap of over 0.15 eV, and r²SCAN shows that the coarser mesh displaces its structure, that is corrected in the same way.", "caveats": ["HSEsol keeps HSE06's screening length, which HSE06's authors chose partly by its agreement with 13 solids' measured band gaps."]}, "notes": ["HSEsol began from r²SCAN's result, and ran on a coarser k-mesh. Its energy is corrected to the usual mesh by the change that r²SCAN shows between the two, which in a metal leaves it uncertain by 5 to 20 meV per atom."], "values": {"volume_Å3_per_atom": 13.92, "density_g_per_cm3": 11.98, "formation_energy_eV_per_atom": -0.722, "band_gap_eV": 0.0, "magnetic_order": "none"}, "structure": {"cell": {"a": 3.818}, "sites": [["Nb", "1a", 0, 0, 0], ["Rh", "3c", 0, 0.5, 0.5]], "relaxed_in": "HSEsol", "starting_structure": "a measured one from the Crystallography Open Database", "before_relaxation": {"space_group": "Pm-3m", "cell": {"a": 3.857}, "sites": [["Nb", "1a", 0, 0, 0], ["Rh", "3c", 0, 0.5, 0.5]]}}, "measured": ["Measured at an unlisted temperature: a = 3.857 Å (Transactions of the Metallurgical Society of AIME 230, 1250, 1964; COD 1539040). The relaxed volume is 3.0% smaller."], "notes_on_the_results": {"notes": ["Relaxed NbRh₃: space group Pm-3m, 4 atoms in the primitive cell, 13.92 Å³ per atom, 11.98 g/cm³", "Neighbours: Nb has 12 Rh at 2.70 Å [cuboctahedron]. Rh has 4 Nb at 2.70 Å and 8 Rh at 2.70 Å [cuboctahedron]. The shortest Nb–Nb distance is 3.82 Å.", "Formation energy: −0.722 eV per atom, from bcc Nb (space group Im-3m) and fcc Rh (space group Fm-3m).", "Magnetism: no moments. No lower state with moments came from a search in r²SCAN, or from a start with high spins in HSEsol.", "r²SCAN had relaxed the crystal to 14.45 Å³ per atom.", "Band gap (HSEsol): none, so it is a metal."]}, "run_times": {"this_calculation": ["r²SCAN single point, 6 runs (4 atoms): from 2 s (9×9×9 k-mesh, light settings) to 11 s (9×9×9 k-mesh, spin-polarised, light settings) on 4 vCPUs, summing to 35 s.", "r²SCAN relaxation, 2 runs (4 atoms, 4 steps): 12 s (686 k-points) and 45 s (3,456 k-points) on 4 vCPUs (Intel Xeon).", "HSEsol single point, 3 runs (4 atoms, 500 k-points): from 17 s to 57 s (spin-polarised) on 16 vCPUs, summing to 1.7 min.", "HSEsol relaxation (4 atoms, 500 k-points, 5 steps): 63 s on 16 vCPUs (AMD EPYC).", "Together these used 50 vCPU-minutes."]}}